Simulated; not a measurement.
{"formula": "Sr2RhAu", "space_group": "P2_1/m", "property": "plasma frequency and Fermi velocity", "method": {"name": "r²SCAN", "program": "The DFT code and BoltzTraP2 26.3.1", "known_error": "In our tests on 28 metals, its plasma frequencies missed the measured ones by 13% in the median and were mostly too high, most of all in the magnets Fe and FeSn, at 1.7 and 2.6 times the measured."}, "notes": ["BoltzTraP2 interpolated the bands from 5404 irreducible k-points. The sums over the Fermi surface are at 300 K, without spin–orbit coupling. The plasma frequency is Drude's, unscreened. All electrons are taken to have one mean free path λ, which isn't calculated. Correlations that make electrons heavier are left out."], "values": {"plasma_frequency_eV": 1.79, "rms_fermi_velocity_1e5_m_per_s": 3.41, "resistivity_times_mean_free_path_1e-16_ohm_m2": 60.2, "lowest_plasma_frequency_eV": 1.39, "highest_plasma_frequency_eV": 2.05, "resistivity_times_mean_free_path_along_best_axis_1e-16_ohm_m2": 42.0, "resistivity_times_mean_free_path_along_worst_axis_1e-16_ohm_m2": 108}, "structure": {"cell": {"a": 6.059, "b": 4.482, "c": 8.589, "beta": 109.96}, "sites": [["Sr", "2e", 0.201, 0.25, 0.4245], ["Sr", "2e", 0.7202, 0.25, 0.9346], ["Rh", "2e", 0.1539, 0.25, 0.7812], ["Au", "2e", 0.6401, 0.25, 0.2855]], "relaxed_in": "r²SCAN", "starting_structure": "a calculated one from the Alexandria database"}, "ground_state": {"method": "r²SCAN", "program": "dft", "energy_above_hull_meV_per_atom": 36, "magnetic_order": "none"}, "notes_on_the_results": {"notes": ["The plasma frequency is 2.05 eV along b, 1.87 at 19° from [10−1] and 1.39 at 2° from [101], with a root mean square of 1.79. On their own k-mesh, these sums have 0.29 states per eV and atom at the Fermi level.", "The resistivity times λ is 42.0 × 10⁻¹⁶ Ω m² along b, 59.7 at 19° from [10−1] and 108 at 2° from [101], with a harmonic mean of 60.2."]}, "run_times": {"this_property": ["r²SCAN single point with band energies, 13 runs (8 atoms, 240 k-points): from 10 s (bands at 98 k-points) to 29 s (bands at 1,351 k-points) on 16 vCPUs (AMD EPYC), summing to 4.8 min.", "BoltzTraP2, band interpolation and Boltzmann transport, 4 runs (8 atoms, 4 bands): from 5 s (98 irreducible k-points) to 22 s (1,940 irreducible k-points) on 4 vCPUs (AMD EPYC), summing to 37 s.", "BoltzTraP2, band interpolation and Boltzmann transport (8 atoms, 4 bands, 5,404 irreducible k-points): 3.9 min on 32 vCPUs (AMD EPYC).", "Together these used 3.4 vCPU-hours."]}}